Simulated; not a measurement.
{"formula": "CuMnO2", "space_group": "C2/m", "property": "the band gap as a Kohn–Sham gap plus an explicit derivative discontinuity", "method": {"name": "the GLLB-SC potential, starting from the crystal as relaxed in r²SCAN+U (U = 1.7 eV on Mn)", "program": "GPAW 26.7.0", "run_in": "GLLB-SC", "in_general": "Kuisma and colleagues' potential (2010) models exact exchange, and jumps when an electron is added. It runs self-consistently on the ground state's structure, in any antiferromagnetic order, without spin–orbit coupling. Against measured gaps (Tran and Blaha's list, 2017), at measured cells, ours err by 0.35 eV without bias for 29 common s–p semiconductors. They average 0.8 eV too high for 19 wide-gap insulators, and 0.9 too low for four copper(I) compounds. GPAW gives the levels and the discontinuity, and our own scripts find the band edges. Any check in JDFTx uses pseudopotentials from an atomic solver of our own, since it can't read GPAW's files.", "caveats": ["GLLB-SC is erratic for antiferromagnets. In our tests Fe₂O₃'s gap lay 2.8 eV over the measured one, and those of MnO, Cr₂O₃, CoO and NiO 0.3 to 1.3 under."]}, "notes": ["GLLB-SC is erratic for antiferromagnets. In our tests Fe₂O₃'s gap lay 2.8 eV over the measured one, and those of MnO, Cr₂O₃, CoO and NiO 0.3 to 1.3 under. Where a second program found a gap too, that differed from GPAW's by up to 0.9 eV."], "values": {"band_gap_in_GLLB-SC_in_eV": 0.66, "excess_of_the_least_direct_gap_over_the_band_gap_in_GLLB-SC_in_eV": 0.32}, "structure": {"cell": {"a": 5.617, "b": 2.895, "c": 5.87, "beta": 103.99}, "sites": [["Cu", "2a", 0, 0, 0], ["Mn", "2d", 0, 0.5, 0.5], ["O", "4i", 0.0937, 0, 0.3197]], "relaxed_in": "r²SCAN+U (U = 1.7 eV on Mn)", "starting_structure": "a calculated one from the Materials Project"}, "notes_on_the_results": {"notes": ["Band gap in GLLB-SC, by GPAW, on the structure and in the magnetic order that r²SCAN+U gave: 0.66 eV, indirect. The least direct gap is 0.98 eV. That is in the zone of the magnetic cell, which is twice as large as the crystal's primitive cell and folds its bands. It began from free atoms with the ground state's moments, so a shell that has a choice of orbitals may have filled others than the ground state's.", "The Kohn–Sham levels lie 0.48 eV apart, and the derivative discontinuity raises the empty ones by 0.19 eV.", "Band gap in r²SCAN+U itself, by our DFT code in the ground state: 0.75 eV, indirect.", "Moments within atomic spheres in GLLB-SC: Mn 4.20 μB (r²SCAN+U has 3.39)."], "on_the_method": {"caveats": ["The least direct gap is 0.98 eV. That is in the zone of the magnetic cell, which is twice as large as the crystal's primitive cell and folds its bands. It began from free atoms with the ground state's moments, so a shell that has a choice of orbitals may have filled others than the ground state's."]}}, "run_times": {"this_calculation": ["GPAW, GLLB-SC ground state and band-edge search (8 atoms, 216 k-points, spin-polarised): 9.2 min on 16 vCPUs (AMD EPYC)."]}}